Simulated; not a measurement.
{"formula": "Tl4Y3PuSe8", "space_group": "R-3m", "property": "altermagnetism and spin splitting", "method": {"name": "r²SCAN+rVV10", "program": "dft", "known_error": "Its classing of a given order agreed with a second analysis for all 137 antiferromagnets in our tests, so it is as sure as the calculated order and structure."}, "notes": ["The values leave out spin–orbit coupling.", "The remaining notes are on the crystal's structure and ground state.", "A partly filled 5f shell has several states in r²SCAN, and a calculation can end in one that is up to 0.1 eV per atom above the lowest, with another gap and another ranking of the magnetic orders.", "The moments on plutonium are the spins alone, without the orbital moment, which opposes the spin and is usually as large or larger. The real moments on plutonium, and their order, may be quite different, or they may vanish. With five 5f electrons plutonium's real moment is about 1 μB at most, and with six it is zero, so a larger spin here doesn't mean a larger real moment.", "r²SCAN puts the filled 5f levels of plutonium too high and the empty ones too low, so the real gap may be much wider than r²SCAN's.", "With spin–orbit coupling a gap in r²SCAN+rVV10 is usually too narrow, so it needn't be nearer the real one than the gap without.", "r²SCAN+rVV10 can choose the wrong magnetic order, or give one to a crystal that really has none."], "caution": "The crystal's structure or ground state is in some doubt; see the notes after the results.", "values": {"is_altermagnet": false, "largest_spin_moment_within_a_sphere_μB": 4.82}, "structure": {"cell": {"a": 8.341, "c": 23.008}, "sites": [["Tl", "3a", 0, 0, 0], ["Tl", "9e", 0.5, 0, 0], ["Y", "9d", 0.5, 0, 0.5], ["Pu", "3b", 0, 0, 0.5], ["Se", "6c", 0, 0, 0.2354], ["Se", "18h", 0.1643, 0.8357, 0.0976]], "relaxed_in": "r²SCAN+rVV10", "starting_structure": "a calculated one from the Alexandria database"}, "ground_state": {"method": "r²SCAN+rVV10", "program": "dft", "energy_above_hull_meV_per_atom": 0, "magnetic_order": "antiferromagnetic"}, "notes_on_the_results": {"notes": ["In the calculated order, spins are opposed in 2/3 of the Pu–Pu pairs at 8.34 Å and in 1/3 at 9.06 Å. The real crystal's pattern can be another.", "It isn't an altermagnet, since a translation takes one spin's atoms to the other's, which makes the two spins' bands the same at every k-point. None of the orders that were searched is one.", "The remaining notes are on the crystal's structure and ground state.", "The ground state's band edges weren't searched for again with spin–orbit coupling, so its gap with that may be too wide."]}}